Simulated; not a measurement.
{"formula": "HfTiGe", "space_group": "I4/mmm", "property": "electric field gradients and quadrupole couplings", "method": {"name": "r²SCAN", "program": "dft", "known_error": "In our tests on 74 crystals, none a known magnet or with a U, 83 quadrupole couplings lay typically 10% from the measured ones, but small ones can be far off, and in four salts with nearly degenerate d orbitals Fe's Mössbauer splittings were mostly 1.6 to 3 times too large."}, "notes": ["The gradients are for atoms at rest. Vzz is the tensor's principal value of largest size. A coupling is the size of eQVzz/h, for the isotope's tabulated quadrupole moment Q (Stone, IAEA, INDC(NDS)-0833, 2021).", "Spin–orbit coupling is left out, which can move the gradients at and beside Hf. In our tests it moved some heavy elements' by next to nothing, and Bi's in Bi₂Se₃ by over half.", "The gradients are those of the magnetic state, whose order, uneven filling of the orbitals or slight distortion can give a site a gradient or an asymmetry that the structure's symmetry forbids. Where it makes a site's atoms differ, the largest is given. An NQR line leaves out the hyperfine field of that order, which would split it.", "The remaining notes are on the crystal's structure and ground state.", "r²SCAN can give a metal moments that are too large, or that the real one lacks, and can choose the wrong order."], "caution": "Some of these results are doubtful; see the notes after them.", "structure": {"cell": {"a": 3.805, "c": 14.711}, "sites": [["Hf", "4e", 0, 0, 0.1787], ["Ti", "4c", 0, 0.5, 0], ["Ge", "4e", 0, 0, 0.3679]], "relaxed_in": "r²SCAN", "starting_structure": "a calculated one from the Alexandria database"}, "values": {"sites": {"Hf": {"Vzz_1e21_V_per_m2": -13.8, "asymmetry": 0.0, "isotope": "177Hf", "quadrupole_coupling_size_MHz": 1124, "highest_NQR_line_MHz": 241}, "Ti": {"Vzz_1e21_V_per_m2": 1.75, "asymmetry": 0.3, "Vzz_axis": "at right angles to c", "isotope": "49Ti", "quadrupole_coupling_size_MHz": 10.5, "highest_NQR_line_MHz": 2.22}, "Ge": {"Vzz_1e21_V_per_m2": -0.21, "asymmetry": 0.0, "isotope": "73Ge", "quadrupole_coupling_size_MHz": 0.997, "highest_NQR_line_MHz": 0.166}}}, "ground_state": {"method": "r²SCAN", "program": "dft", "energy_above_hull_meV_per_atom": 7, "magnetic_order": "antiferromagnetic"}, "notes_on_the_results": {"notes": ["At Hf and Ge, a coarser mesh of k-points may change the gradient by up to a quarter, or by 0.04 × 10²¹ V/m² where it is small.", "The remaining notes are on the crystal's structure and ground state.", "The crystal lies 7 meV per atom above another structure of this formula, one from OQMD in space group P-62m."]}, "run_times": {"this_property": ["r²SCAN single point with electric field gradients, 2 runs (12 atoms, spin-polarised): 26 s (400 k-points) and 33 s (864 k-points) on 16 vCPUs (AMD EPYC)."]}}